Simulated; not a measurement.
{"formula": "C11H15N3O3", "space_group": "P2_1", "property": "effective masses", "method": {"name": "r²SCAN+rVV10 without spin–orbit coupling or phonons, as the bare bands' conductivity masses, averaged over each edge's carriers at 300 K", "program": "The DFT code and BoltzTraP2 26.3.1"}, "notes": ["A carrier's mass is the harmonic mean over directions.", "The distance to the next band is the least at one k-point, among the states within 0.1 eV of the edge.", "Values are capped at 50 mₑ. A heavier mass is only rough, and the interpolation's noise can make it far too light.", "Coordinates of k are in the reciprocal axes of the conventional cell.", "The remaining notes are on the crystal's structure and ground state.", "In a crystal of molecules, the gap in r²SCAN+rVV10 was typically 35 to 45% narrower than by G₀W₀ in our tests."], "caution": "Some of these results are doubtful; see the notes after them.", "values": {"electron_mass_mₑ": 11, "electron_masses_by_direction_mₑ": {"at 2° from a": 4.3, "at 2° from the normal to the ab plane": 34, "along b": 44}, "electron_density_of_states_mass_mₑ": 13, "effective_density_of_conduction_states_at_300_K_per_cm3": 1.2e+21, "conduction_bottom_at": "near k = (0.08, 0, −0.36)", "distance_to_the_next_conduction_band_eV": 0.0, "hole_mass_mₑ": 14, "hole_masses_by_direction_mₑ": {"along a": 9.1, "along b": 9.1, "normal to the ab plane": "over 50"}, "hole_density_of_states_mass_mₑ": 14, "effective_density_of_valence_states_at_300_K_per_cm3": 1.3e+21, "valence_top_at": "near k = (0.25, 0, −0.19)", "distance_to_the_next_valence_band_eV": 0.0}, "structure": {"cell": {"a": 7.731, "b": 7.178, "c": 10.262, "beta": 104.8}, "sites": [["C", "2a", 0.0056, -0.0066, 0.0122], ["C", "2a", 0.0258, 0.0634, 0.1427], ["C", "2a", 0.1133, 0.7462, 0.6921], ["C", "2a", 0.1218, 0.6423, 0.8211], ["C", "2a", 0.156, 0.5, 0.0817], ["C", "2a", 0.1897, 0.7608, 0.4784], ["C", "2a", 0.2358, 0.4667, 0.6056], ["C", "2a", 0.2853, 0.6457, 0.9148], ["C", "2a", 0.3086, 0.5733, 0.047], ["C", "2a", 0.377, 0.1606, 0.8969], ["C", "2a", 0.4889, 0.5153, 0.2749], ["H", "2a", 0.1207, 0.9353, 0.9855], ["H", "2a", 0.1192, 0.6866, 0.3873], ["H", "2a", 0.1632, 0.4498, 0.1823], ["H", "2a", 0.1346, 0.8995, 0.4803], ["H", "2a", 0.1852, 0.3903, 0.6796], ["H", "2a", 0.1866, 0.4002, 0.5076], ["H", "2a", 0.2556, 0.1173, 0.8236], ["H", "2a", 0.3313, 0.7734, 0.4798], ["H", "2a", 0.3822, 0.4635, 0.6352], ["H", "2a", 0.3661, 0.1177, 0.9965], ["H", "2a", 0.3975, 0.7071, 0.8854], ["H", "2a", 0.3899, 0.3123, 0.8952], ["H", "2a", 0.3715, 0.0291, 0.6704], ["H", "2a", 0.4075, 0.6035, 0.3226], ["H", "2a", 0.4479, 0.3704, 0.2815], ["O", "2a", 0.0684, 0.912, 0.6864], ["O", "2a", 0.2214, 0.1379, 0.3447], ["O", "2a", 0.324, 0.9857, 0.1973], ["N", "2a", 0.1715, 0.6582, 0.5959], ["N", "2a", 0.1989, 0.0613, 0.2333], ["N", "2a", 0.4708, 0.5711, 0.1357]], "relaxed_in": "r²SCAN+rVV10", "starting_structure": "a measured one from the Crystallography Open Database"}, "ground_state": {"method": "r²SCAN+rVV10", "program": "dft", "energy_above_hull_meV_per_atom": 278, "magnetic_order": "none"}, "notes_on_the_results": {"notes": ["Holes, whose edge lies at a point near k = (0.25, 0, −0.19): 9.05 mₑ along a, 9.12 along b and 470 normal to the ab plane, with a harmonic mean of 13.5. Their density-of-states mass, with all bands and valleys, is 13.6 mₑ. At the edge's own wavevector, the next band lies 0.16 eV lower. Among the states within 0.1 eV of the edge, that vertical distance falls to zero.", "HSE06 puts the valence top at zone-boundary point k = (0.5, 0, −0.5), so the holes' masses may differ from these.", "The remaining notes are on the crystal's structure and ground state.", "Its volume ends 6% smaller than in the measured structure from which it began. The calculation leaves out thermal and zero-point expansion."], "on_the_method": {"known_error": "We have no test on crystals of molecules or on bands as narrow as its electrons' and holes', whose masses depend strongly on the functional, and whose real carriers often hop as small polarons."}}, "run_times": {"this_property": ["r²SCAN+rVV10 single point with band energies, 7 runs (64 atoms, 18 k-points): from 6 s (bands at 2 k-points) to 80 s (bands at 230 k-points) on 16 vCPUs, summing to 4.6 min.", "BoltzTraP2, band interpolation and Boltzmann transport (64 atoms, 4 bands, 487 irreducible k-points): 10 s on 4 vCPUs (AMD EPYC).", "Together these used 74 vCPU-minutes."]}}